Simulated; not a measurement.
{"formula": "UFe6Ga6", "space_group": "Immm", "property": "Bader charges", "method": {"name": "r²SCAN, with Bader's analysis of the density", "program": "our DFT code", "known_error": "In our tests on over 100 crystals, our DFT code's and VASP's mean charges of an element differed by 0.01 e in the median, and by about 0.3 e at most, in perchlorates, where our DFT code's match a calculation with all the electrons."}, "notes": ["Sites are numbered by element in the order of the structure's list, and are given only where an element's atoms differ by 0.05 e or more.", "A Bader charge is not an oxidation state: in a salt it's usually smaller, and in an alloy it also counts how the atoms share the space.", "Our own script averages the atoms' charges, and gives any maximum of the density on a bond between two like atoms of a non-metal or metalloid to those atoms.", "Electrons between the atoms, as in an electride, count as an atom's unless the density has a maximum there.", "The values leave out spin–orbit coupling.", "The remaining notes are on the crystal's structure and ground state.", "r²SCAN puts the magnetic metals Cr, Fe and Co too low in energy beside many of their compounds, so one that has been made can seem unstable, most of all where that element is among its competing phases.", "A partly filled 5f shell has several states in r²SCAN, and a calculation can end in one that is up to 0.1 eV per atom above the lowest, with another gap and another ranking of the magnetic orders. In our tests, r²SCAN's volumes for metals with moments on uranium ran from 4% too small to 7% too large.", "DFT can miss strong correlation in the 5f bands of uranium, so the real states at the Fermi level may be quite different.", "r²SCAN can give a metal moments that are too large, or that the real one lacks, and can choose the wrong order."], "caution": "The crystal's structure or ground state is in some doubt; see the notes after the results.", "values": {"mean_charges_e": {"U": 1.35, "Fe": -0.06, "Ga": -0.16}, "charges_of_unlike_sites_e": {"Ga1": -0.16, "Ga2": -0.1, "Ga3": -0.24}, "mean_basin_volumes_Å3": {"U": 20.2, "Fe": 12.6, "Ga": 15.1}}, "structure": {"cell": {"a": 4.982, "b": 8.57, "c": 8.726}, "sites": [["U", "2a", 0, 0, 0], ["Fe", "4h", 0, 0.2686, 0.5], ["Fe", "8k", 0.25, 0.25, 0.25], ["Ga", "4g", 0, 0.3405, 0], ["Ga", "4i", 0, 0, 0.3505], ["Ga", "4j", 0.5, 0, 0.1995]], "relaxed_in": "r²SCAN", "starting_structure": "a calculated one from the Materials Project"}, "ground_state": {"method": "r²SCAN", "program": "our DFT code", "energy_above_hull_meV_per_atom": 23, "magnetic_order": "ferrimagnetic"}, "notes_on_the_results": {"notes": ["The remaining notes are on the crystal's structure and ground state.", "The ground state's moments on uranium are the spins alone, without the orbital moments that spin–orbit coupling brings. The real moments on uranium, and their order, may be quite different, and in many such metals they vanish."]}, "run_times": {"this_property": ["Our DFT code, r²SCAN single point with Bader charges (13 atoms, 500 k-points, spin-polarised): 65 s on 16 vCPUs (AMD EPYC)."]}}